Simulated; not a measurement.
{"formula": "Cs4InAsCl12", "space_group": "P4/mmm", "property": "electric field gradients and quadrupole couplings", "method": {"name": "r²SCAN+rVV10", "program": "dft", "known_error": "In our tests on 74 crystals, 83 quadrupole couplings of various elements lay typically 10% from the measured ones, and within 25% four times in five, though small ones can be far off."}, "notes": ["The gradients are for atoms at rest. Vzz is the tensor's principal value of largest size. A coupling is the size of eQVzz/h, for the isotope's tabulated quadrupole moment Q (Stone, IAEA, INDC(NDS)-0833, 2021). A site's number counts its element's sites in the structure's order.", "Spin–orbit coupling is left out, which can move the gradients at and beside In. In our tests it moved some heavy elements' by next to nothing, and Bi's in Bi₂Se₃ by over half."], "caution": "The crystal's structure or ground state is in some doubt; see the notes after the results.", "structure": {"cell": {"a": 7.293, "c": 9.978}, "sites": [["Cs", "4i", 0, 0.5, 0.2345], ["In", "1a", 0, 0, 0], ["As", "1d", 0.5, 0.5, 0.5], ["Cl", "2g", 0, 0, 0.2567], ["Cl", "2h", 0.5, 0.5, 0.2731], ["Cl", "4j", 0.2448, 0.2448, 0], ["Cl", "4k", 0.279, 0.279, 0.5]], "relaxed_in": "r²SCAN+rVV10", "starting_structure": "a guess, made by putting other elements into another crystal's structure, and relaxing or resizing it with learned potentials"}, "values": {"sites": {"Cs": {"Vzz_1e21_V_per_m2": -2.19, "asymmetry": 0.44, "isotope": "133Cs", "quadrupole_coupling_size_MHz": 0.182, "highest_NQR_line_MHz": 0.038}, "In": {"Vzz_1e21_V_per_m2": 2.12, "asymmetry": 0.0, "isotope": "115In", "quadrupole_coupling_size_MHz": 39.6, "highest_NQR_line_MHz": 6.6}, "As": {"Vzz_1e21_V_per_m2": -1.11, "asymmetry": 0.0, "isotope": "75As", "quadrupole_coupling_size_MHz": 8.38, "highest_NQR_line_MHz": 4.19}, "Cl1": {"Vzz_1e21_V_per_m2": 10.2, "asymmetry": 0.0, "Vzz_axis": "along c (towards a neighbouring In)", "isotope": "35Cl", "quadrupole_coupling_size_MHz": 20.1, "highest_NQR_line_MHz": 10.0}, "Cl2": {"Vzz_1e21_V_per_m2": 29.7, "asymmetry": 0.0, "Vzz_axis": "along c (towards a neighbouring As)", "isotope": "35Cl", "quadrupole_coupling_size_MHz": 58.6, "highest_NQR_line_MHz": 29.3}, "Cl3": {"Vzz_1e21_V_per_m2": 10.5, "asymmetry": 0.07, "Vzz_axis": "at right angles to c (towards a neighbouring In)", "isotope": "35Cl", "quadrupole_coupling_size_MHz": 20.7, "highest_NQR_line_MHz": 10.4}, "Cl4": {"Vzz_1e21_V_per_m2": 28.6, "asymmetry": 0.04, "Vzz_axis": "at right angles to c (towards a neighbouring As)", "isotope": "35Cl", "quadrupole_coupling_size_MHz": 56.5, "highest_NQR_line_MHz": 28.3}}}, "ground_state": {"method": "r²SCAN+rVV10", "program": "dft", "energy_above_hull_meV_per_atom": 0, "magnetic_order": "none"}, "notes_on_the_results": {"notes": ["By Löwdin's projections, Cl2's p orbital along the axis of Vzz holds 1.41 electrons, and the two across it 1.90 each on average; Cl3's p orbital along the axis of Vzz holds 1.71 electrons, and the two across it 1.86 each on average; Cl4's p orbital along the axis of Vzz holds 1.43 electrons, and the two across it 1.91 each on average. These counts move charge from anions to cations, so they compare only between sites with like neighbours, and to about 0.03 electron. In our tests such counts followed large changes of a gradient, but not always those of about 10%.", "The remaining notes are on the crystal's structure and ground state.", "At its size, the gap in r²SCAN+rVV10 is typically 20 to 40% too narrow, by our tests, and can be under half the real one."]}, "run_times": {"this_property": ["r²SCAN+rVV10 single point with electric field gradients (18 atoms, 72 k-points): 66 s on 4 vCPUs (Intel Xeon).", "r²SCAN+rVV10 single point (18 atoms, 72 k-points): 57 s on 4 vCPUs (Intel Xeon).", "Together these used 8.2 vCPU-minutes."]}}